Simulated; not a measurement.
{"formula": "TiAgIn", "space_group": "Cmcm", "property": "orbital make-up of the electronic states", "method": {"name": "r²SCAN, with Löwdin's projections of the states", "program": "our DFT code", "known_error": "In our tests on 61 crystals, our DFT code and VASP agreed within 0.05 eV on a centre and 1 point on a share nine times in ten, but another choice of orbitals often changes a share by 10 to 60% of itself, and typically moves a centre by 0.1 eV, or by 0.3 for an early metal's d and 0.7 for a metal's p."}, "notes": ["Our DFT code projects the states on free atoms' orbitals, made orthogonal by Löwdin's method, and our own script averages over energy, so counts and shares are approximate.", "A shell's centre is the mean energy of the middle 80% of its filled states, over all its element's atoms, and its marks are the means around their 10% and 90% points. Its count includes its share of the bonds, so a formally empty shell has one too.", "Energies are from the Fermi level, and states are counted down to −12 eV, or −17 for Ti 3d, In 5s and In 5p. A shell may have gaps between its marks, so its centre is a mean and needn't be a level. Weight in a distant band can pull a mark far out, and the centre too.", "Densities of states are of both spins, and are converged to about 5%, except beside narrow peaks and in dips. Those at the Fermi level are averaged over about 0.1 eV, so beside a steep edge they take in its tail.", "The rest of the states lies in shells that aren't named, such as most elements' outer s, or in no orbital, as between the atoms. Most metals' empty p shells aren't projected on, so their neighbours' counts and shares take in part of that weight.", "These states are calculated without spin–orbit coupling, which would split In 5p."], "caution": "The crystal's structure or ground state is in some doubt; see the notes after the results.", "values": {"filled_shells": {"Ti 3d": {"electrons_per_atom": 2.9, "centre_eV": -1.36, "lower_mark_eV": -4.4, "upper_mark_eV": -0.3}, "Ag 4d": {"electrons_per_atom": 9.8, "centre_eV": -5.49, "lower_mark_eV": -6.4, "upper_mark_eV": -4.4}, "In 5s": {"electrons_per_atom": 1.2, "centre_eV": -6.36, "lower_mark_eV": -8.6, "upper_mark_eV": -2.4}, "In 5p": {"electrons_per_atom": 2.6, "centre_eV": -3.1, "lower_mark_eV": -6.7, "upper_mark_eV": -0.9}}, "states_at_the_fermi_level_per_eV_per_atom": 0.35, "mean_states_per_eV_per_atom_in_ranges_from_the_fermi_level": {"−1.5 to 0 eV": 0.64, "−0.3 to 0 eV": 0.47, "0 to 0.3 eV": 0.5, "0 to 1.5 eV": 0.92}, "shares_at_the_fermi_level_percent": {"Ti 3d": 72, "In 5p": 15, "Ag 4d": 3, "In 5s": 2, "the rest": 9}, "states_at_the_fermi_level_per_eV_per_atom_of_its_element": {"Ti 3d": 0.75, "Ag 4d": 0.034, "In 5s": 0.016, "In 5p": 0.15}}, "structure": {"cell": {"a": 4.292, "b": 12.21, "c": 4.23}, "sites": [["Ti", "4c", 0, 0.0822, 0.25], ["Ag", "4c", 0, 0.7504, 0.25], ["In", "4c", 0, 0.4089, 0.25]], "relaxed_in": "r²SCAN", "starting_structure": "a calculated one from the Alexandria database"}, "ground_state": {"method": "r²SCAN", "program": "our DFT code", "energy_above_hull_meV_per_atom": 64, "magnetic_order": "antiferromagnetic"}, "notes_on_the_results": {"notes": ["Within 1.5 eV of the Fermi level the density of states, per eV and atom and averaged over about 0.1 eV, is highest (1.46) at +1.45 eV. Within 1.5 eV of the Fermi level it is lowest (0.34) at +0.05 eV.", "The remaining notes are on the crystal's structure and ground state.", "Only some starts reach its moments, and DFT often gives such a metal moments that the real one lacks, so this one's may not be real.", "In its magnetic order, a distortion strains the crystal by up to 0.5%, which is averaged out in the structure that is given."]}, "run_times": {"this_property": ["Our DFT code, r²SCAN single point with density of states (12 atoms, 405 k-points, 2,048-point k-mesh for the density of states, spin-polarised): 66 s on 16 vCPUs (AMD EPYC)."]}}